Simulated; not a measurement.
{"formula": "Rh2CoAl", "space_group": "P4/mmm", "property": "optical response and colour of a metal", "method": {"name": "r²SCAN", "program": "dft", "known_error": "In our tests on 21 metals, its reflectance near 633 nm missed the measured one by 4 percentage points in the median, but by 19 to 28 in copper, TiN and AuAl₂, and in an earlier test by 38 in VN."}, "notes": ["The spectrum is that of independent particles, without local fields or spin–orbit coupling. The free electrons' damping isn't calculated, but taken as 0.1 eV. The transitions between bands are smeared by 0.1 eV, and their lifetimes, which would smooth peaks and dips, are left out.", "A reflectance is a flat surface's at normal incidence, and the colour is that of its mirror reflection in daylight. They and ε are means over polarisations. The film is free-standing and has that mean ε, and the sunlight is AM1.5G. The sphere is far smaller than the wavelength, and a value for a range is a mean over photon energy. The dip is the lowest clear local minimum from 390 to 750 nm, and its place is only rough.", "These are the figures of the magnetic order that is given, and can change much with that order. The plasma energy and colour can be far off if the moments are false.", "The lowest plasmon is taken as the first energy at which ε₁ rises through zero with an ε₂ under 2, or under 5 if that zero is sharp. The strongest peak of energy loss can lie far higher. Over 8 eV ε₁ often grazes zero, so the plasmon can be many eV wide, and another zero could have counted. Its energy hasn't been tested against measurement.", "The remaining notes are on the crystal's structure and ground state.", "r²SCAN puts the magnetic metals Cr, Fe and Co too low in energy beside many of their compounds, so one that has been made can seem unstable, most of all where that element is among its competing phases.", "r²SCAN can give a metal moments that are too large, or that the real one lacks, and can choose the wrong order."], "values": {"unscreened_plasma_energy_of_free_electrons_eV": 4.79, "least_unscreened_plasma_energy_over_polarisations_eV": 4.03, "polarisation_of_plasmon_and_onset": "across c", "lowest_plasmon_eV": 18.35, "interband_onset_eV": null, "reflectance_percent": {"450 nm": 60, "550 nm": 54, "633 nm": 55, "650 nm": 55}, "permittivity_at_633_nm": {"ε1": 2.5, "ε2": 24}, "dip_in_reflectance": {"wavelength_nm": 530, "reflectance_percent": 54}, "interband_ε2": {"0.5 eV": 30, "0.75 eV": 30, "1 eV": 34, "1.25 eV": 29, "1.5 eV": 25, "2 eV": 23, "3 eV": 17, "5 eV": 5.6}, "colour_CIELAB": {"L*": 79, "a*": 3, "b*": -5, "C*": 5}, "sunlight_absorbed_by_an_opaque_piece_percent": 41, "daylight_through_a_10_nm_film_percent": 19, "width_of_hyperbolic_range_eV": 0.0, "absorption_of_a_small_sphere_in_water_um2_per_um3": {"400 to 700 nm": 12, "700 to 1350 nm": 5.0}, "mean_interband_ε2_from_800_to_2500_nm": 30}, "structure": {"cell": {"a": 2.922, "c": 6.1}, "sites": [["Rh", "2g", 0, 0, 0.2554], ["Co", "1c", 0.5, 0.5, 0], ["Al", "1d", 0.5, 0.5, 0.5]], "relaxed_in": "r²SCAN", "starting_structure": "a calculated one from the Alexandria database"}, "ground_state": {"method": "r²SCAN", "program": "dft", "energy_above_hull_meV_per_atom": 50, "magnetic_order": "ferromagnetic"}, "notes_on_the_results": {"notes": ["The free electrons' plasma energy is 4.79 eV (5.1 across c and 4.0 along c). The plasmon is given for light polarised across c, where the crystal conducts best. That polarisation's ε₁ first rises through zero at 1.38 eV, but with an ε₂ of 25 that is too damped to count as a plasmon. The lowest zero that is sharp, or has little loss, is the plasmon at 18.35 eV.", "Up to 8 eV, the mean ε₂ of the transitions between bands has local peaks of 37 at 0.9 eV and 5.4 at 6.8 eV. For light polarised across c, the ε₂ of the transitions between bands is already over 1 at 0.3 eV, the lowest energy that is looked at, so no onset is given. A clear window, in which it stays under 1 just above the plasmon, is looked for only where the plasmon lies under 5 eV.", "At 633 nm, depending on the polarisation, it reflects 56% across c and 53% along c, a contrast of 3 points.", "The absorption of a small sphere of it in water has no strong, clear peak between 0.5 and 5 eV, but rises to 85 μm² per μm³ by 5 eV. The sphere's plasmon needs ε₁ near −3.5 and a small ε₂.", "From 6.79 eV to 7.52 eV, ε₁ is negative for one polarisation and positive for another, and that is the widest of several such stretches. But to count as hyperbolic it has to be larger in size than ε₂ in both, and no such range is 0.05 eV wide. Within that stretch it comes nearest at 7.04 eV, where ε is 0.72 + 5.0i across c and −0.48 + 4.8i along c."]}, "run_times": {"this_property": ["r²SCAN single point with independent-particle optics (4 atoms, 4,046 k-points, 2,023-point k-mesh for the optics, 63 bands, k·p interpolation between the k-points, spin-polarised): 3.0 min on 4 vCPUs (Intel Xeon)."]}}